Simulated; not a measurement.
{"formula": "MnS", "space_group": "P6_3mc", "property": "surface energy and band edges", "of": {"face": "(2 1 -3 0)", "termination": "MnS, with MnS at 0.43 Å beneath it as cut"}, "method": {"name": "r²SCAN on a slab, with HSE06 for the band edges that are marked so", "program": "dft", "known_error": "Magnets with a gap are untested, and on ten faces of other crystals ionisation energies were on average 0.8 eV too low in r²SCAN and 0.4 eV off in HSE06, and up to 1.7 and 1.1 too low."}, "notes": ["The slab was started in the crystal's magnetic order, and no other was tried at the face.", "The band edges are the crystal's own, and leave out the face's states in the gap.", "The moments are sizes, for each element's outermost atoms, however deep those lie. Each is within a sphere whose radius is about 0.4 of its atom's shortest bond, so a change in that bond at the face changes the value by that alone.", "The cut breaks 9.0 Mn–S (2.40 to 2.41 Å) bonds per nm², for the two new faces together.", "The slab's atoms weren't shaken in DFT, so any distortion that orders the orbitals at the face may have been missed. In our tests with a U on six faces whose ions have a choice of orbitals, shaking lowered two surface energies, by 12 and 23%.", "The slab is bare and stoichiometric. A learned potential (PET-OMat) chose its cut and starting positions, from which r²SCAN relaxed it, with its middle held. A reconstruction may have been missed.", "The remaining notes are on the crystal's structure and ground state.", "r²SCAN can choose the wrong magnetic order, or give one to a crystal that really has none."], "caution": "The crystal's structure or ground state is in some doubt; see the notes after the results.", "values": {"surface_energy_J_per_m2": 0.61, "ionisation_energy_eV": 6.12, "electron_affinity_eV": 3.62, "ionisation_energy_hse06_eV": 6.89, "electron_affinity_hse06_eV": 2.96, "gap_at_face_eV": 2.23, "filled_surface_states_above_valence_top_eV": 0.27, "tensile_surface_stress_averaged_over_directions_N_per_m": 0.1, "outer_atoms_move_out_from_slab_middle_A": {"Mn": -0.56, "S": 0.11}, "moment_within_spheres_of_topmost_atoms_μB": {"Mn": 4.02}, "their_moment_within_spheres_in_the_crystal_μB": {"Mn": 4.14}}, "structure": {"cell": {"a": 3.92, "c": 6.426}, "sites": [["Mn", "2b", "1/3", "2/3", 0], ["S", "2b", "1/3", "2/3", 0.3744]], "relaxed_in": "r²SCAN", "starting_structure": "a calculated one from the Materials Project", "slab": {"atoms": 48, "thickness_A": 15.4, "surface_cell": {"a": 6.43, "b": 10.37, "gamma": 90.0}}}, "ground_state": {"method": "r²SCAN", "program": "dft", "energy_above_hull_meV_per_atom": 0, "magnetic_order": "antiferromagnetic"}, "notes_on_the_results": {"notes": ["The remaining notes are on the crystal's structure and ground state.", "In its magnetic order, a distortion strains the crystal by up to 0.3%, which is averaged out in the structure that is given.", "Without a U, the gap in r²SCAN of a compound with moments on an open d shell can be several times too narrow."]}, "run_times": {"this_property": ["The learned potential PET-OMat, first guess at the structure, which DFT may not use (16 atoms): 10 s on 4 vCPUs (AMD EPYC).", "The learned potential PET-OMat, screening and relaxations of candidate slabs, 6 runs: from 39 s (at most 96 atoms, 1 face) to 2.8 min (at most 96 atoms, 9 faces) on 16 vCPUs, summing to 8.6 min.", "r²SCAN single point, 15 runs (spin-polarised): from 12 s (32 atoms, 4 k-points, cell with vacuum) to 9.0 min (96 atoms, 28 k-points, cell with vacuum) on 16 vCPUs (AMD EPYC), summing to 25 min.", "r²SCAN single point, 7 runs (spin-polarised): from 18 s (16 atoms, 36 k-points) to 33 s (32 atoms, 4 k-points, cell with vacuum) on 4 vCPUs (AMD EPYC), summing to 2.8 min.", "r²SCAN relaxation in a fixed cell, 6 runs (spin-polarised, cell with vacuum): from 26 s (32 atoms, 9 k-points, 4 steps) to 44 s (48 atoms, 6 k-points, 4 steps) on 16 vCPUs (AMD EPYC), summing to 3.4 min.", "r²SCAN single point with band energies, 3 runs (48 atoms, spin-polarised, cell with vacuum): from 83 s (12 k-points, bands at 20 k-points) to 2.0 min (8 k-points, bands at 17 k-points) on 16 vCPUs (AMD EPYC), summing to 5.0 min.", "r²SCAN single point with band energies (16 atoms, 24 k-points, bands at 1 k-point, spin-polarised): 15 s on 4 vCPUs (AMD EPYC).", "HSE06 single point with band energies (16 atoms, 24 k-points, bands at 4 k-points, spin-polarised): 42 s on 16 vCPUs (AMD EPYC).", "HSE06 single point, 3 runs (32 atoms, 4 k-points, spin-polarised, cell with vacuum): 49 to 60 s each on 16 vCPUs (AMD EPYC), summing to 2.7 min.", "Together these used 12 vCPU-hours.", "These runs were for 6 cuts of its faces together."]}}